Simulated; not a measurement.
{"material": "amorphous SiO₂/largely crystalline HfO₂ with an oxide layer of 75% In and 25% La", "family": "dipole layers between amorphous silica and largely crystalline hafnia", "design": {"dopant": "La", "codopant": "In", "share": 75}, "added_cations_1e14_per_cm2": {"In": 5.44, "La": 1.81}, "method": "Learned potentials made this structure. NEP89 quenched the two films, and PET-MAD relaxed them, and then, with every mass set to 25 u, melted the middle of the stack at 5000 K, held it at 3200 K for 4.5 ps, cooled it to 1400 K in 9 ps and then to 100 K, and relaxed it. r²SCAN at 500 eV (PAW, Γ point, dipole correction) then relaxed it for up to 12 steps, towards 0.12 eV/Å. Atoms tagged 0 stayed where the potentials put them, and those tagged 2 moved as one body. The undoped stacks' and crystalline oxides' values were calculated beforehand in the DFT code, with the same PAW files. A threshold shift is the vacuum step of a blank, which is the same stack with a layer of HfO₂, less this stack's.", "check_against_measurements": "This method missed its check: for six elements, differences between mean shifts were 0.32 V off, where 0.25 was allowed and predicting no change gives 0.44. That supports a large change's direction, and not its size. The other quantities are unchecked. No measured shift was compared for In.", "limits": "There is no silicon channel, gate metal or fixed charge, and the layer was put at the interface by hand. The potentials have no explicit long-range electrostatics. PET-MAD's energies favour large dipoles more than r²SCAN's do, so it probably exaggerates differences between layers. The slab's free faces can set its gap. The melt's height is fixed by an assumed volume for each oxide, which the added thickness mostly repeats.", "note": "This is one small glass. Its step scatters from glass to glass by 0.6 to 1.2 V, depending on the layer, so only the mean of many is a prediction. A state's shares are as the DFT code divides it among the atoms, and another division would give other shares.", "zero_of_the_shifts": "The blank only adds HfO₂ to HfO₂, which should shift nothing, yet its vacuum step lies 0.26 ± 0.05 V from that of the stack with no layer, for an unknown cause. So the zero of these shifts is unsure by about that much, and those from the blank were mostly more negative than the measured ones. This layer's mean shift is negative from the blank and positive from the stack with no layer, so the calculation doesn't show which way it moves a threshold.", "threshold_shift_of_all_cells_V": {"mean": -0.252, "standard_error": 0.069, "cells": 127, "mean_from_the_stack_with_no_layer": 0.016}, "r2SCAN": {"vacuum_step_hafnia_less_silica_eV": -0.733, "slab_gap_eV": 2.857, "highest_filled_state_shares": {"O": 0.94, "Si": 0.0, "Hf": 0.03, "In": 0.0, "La": 0.03}, "lowest_empty_state_shares": {"O": 0.54, "Si": 0.02, "Hf": 0.05, "In": 0.38, "La": 0.01}, "threshold_shift_V": -0.912, "largest_force_left_eV_per_angstrom": 0.138, "dopants": {"In": {"effective_coordination_number": 4.71, "oxygen_bond_angstrom": 2.14, "share_of_its_oxygens_on_Si": 0.21, "share_of_its_oxygens_on_Hf": 0.63}, "La": {"effective_coordination_number": 5.81, "oxygen_bond_angstrom": 2.433, "share_of_its_oxygens_on_Si": 0.08, "share_of_its_oxygens_on_Hf": 0.75}}, "Si_O_Si_bridges": 44, "oxygens_on_one_Si": 7, "O_O_bonds": 0}, "structure_from_the_learned_potentials": {"cell_angstrom": [10.5, 10.5, 29.0], "elements": "O Si Si O O Si Si O O Si O O Si O O O O O Si O O O O O O O O O Si O O Si O O O Si Si O O O Si O O O Si O O Si O O Si Si Si O Si O O O O Si O O Si Si Si O Si Si O O O O O O Hf O Hf Hf O O O O Hf Hf O Hf O O O O O O Hf Hf O O Hf Hf O O Hf O O Hf Hf O O O O Hf Hf O O Hf O O Hf O O O O O Hf O O Hf O Hf O Hf O O O O Hf O O O Hf O O O O Hf O In O In O In O In O O La O In O O O O In La O", "tags": "01110100000101101000111101010101000000001111011110100011100101011101100111221122212122111222121122112212222111121121112212121211122222121122112111111111111111111111", "positions_angstrom": [[0.079, 10.281, 7.704], [3.386, 2.24, 13.242], [6.934, 5.718, 10.985], [1.086, 3.619, 9.889], [1.404, 2.57, 7.5], [6.859, 3.336, 9.156], [5.028, 10.358, 7.068], [2.867, 2.865, 5.39], [10.083, 4.404, 7.723], [9.795, 4.608, 6.112], [2.537, 8.238, 8.472], [8.346, 3.063, 9.749], [1.362, 2.436, 5.878], [8.772, 8.35, 12.039], [5.053, 0.262, 11.19], [9.0, 10.304, 5.545], [7.467, 5.035, 12.366], [5.268, 10.115, 8.647], [1.043, 3.939, 8.3], [8.203, 4.44, 5.761], [8.836, 9.087, 9.243], [2.189, 2.855, 12.284], [10.017, 2.755, 11.837], [0.673, 8.602, 10.41], [4.459, 1.349, 6.764], [0.605, 2.243, 15.238], [0.972, 0.906, 5.488], [4.223, 8.318, 10.402], [0.024, 10.211, 6.066], [0.8, 5.092, 12.055], [4.045, 9.175, 6.535], [5.821, 1.672, 11.382], [6.815, 3.069, 7.544], [0.403, 8.743, 5.545], [2.076, 5.134, 7.905], [9.358, 0.05, 8.756], [3.682, 5.298, 8.127], [0.218, 3.483, 5.351], [10.279, 6.094, 5.662], [7.656, 1.917, 5.425], [4.112, 6.761, 10.888], [0.76, 7.665, 12.861], [5.561, 6.418, 11.505], [10.082, 10.077, 13.26], [0.621, 7.326, 6.285], [7.984, 6.74, 10.276], [4.882, 2.399, 12.54], [5.287, 9.519, 10.174], [6.732, 9.0, 10.589], [2.228, 7.192, 6.074], [9.895, 8.477, 13.196], [4.264, 2.882, 6.236], [7.805, 0.562, 6.29], [8.265, 0.832, 7.835], [8.84, 2.068, 10.925], [5.775, 2.387, 9.918], [6.519, 4.819, 9.679], [6.435, 10.212, 6.286], [4.238, 3.925, 7.493], [1.604, 6.288, 12.844], [4.31, 6.599, 7.373], [3.829, 5.661, 9.701], [3.308, 7.849, 7.083], [0.916, 3.581, 11.52], [1.034, 8.201, 9.001], [9.618, 0.885, 10.106], [7.058, 3.302, 5.973], [8.186, 8.323, 10.543], [2.976, 6.574, 12.004], [5.545, 3.432, 5.356], [0.199, 7.421, 7.87], [7.455, 1.623, 11.732], [7.021, 7.648, 19.769], [3.311, 6.009, 17.111], [4.259, 3.795, 22.123], [0.377, 3.798, 23.597], [8.709, 8.925, 19.365], [3.428, 5.616, 19.039], [5.674, 5.55, 21.64], [3.144, 5.545, 21.835], [2.818, 0.294, 23.645], [1.761, 6.708, 19.513], [6.922, 2.044, 23.223], [0.066, 5.642, 19.017], [8.396, 5.546, 21.835], [6.923, 9.044, 23.223], [5.532, 5.729, 18.29], [4.013, 3.763, 19.967], [1.365, 9.455, 15.742], [8.068, 7.294, 23.647], [5.628, 3.798, 23.595], [5.671, 2.048, 21.638], [7.241, 4.998, 14.371], [1.674, 9.043, 23.225], [1.98, 1.221, 17.435], [9.74, 3.839, 19.989], [1.673, 5.544, 23.225], [4.26, 7.296, 22.124], [8.824, 0.539, 16.135], [4.282, 7.249, 20.058], [1.673, 2.044, 23.223], [0.377, 0.298, 23.596], [5.698, 0.619, 15.865], [9.51, 3.795, 22.123], [9.509, 7.297, 22.123], [0.376, 7.3, 23.599], [0.422, 2.049, 21.639], [8.545, 5.686, 18.224], [9.242, 0.433, 20.01], [8.942, 6.883, 16.291], [7.045, 5.658, 19.555], [3.146, 9.044, 21.835], [0.206, 9.272, 18.604], [5.159, 6.697, 16.386], [8.068, 0.294, 23.646], [3.32, 9.065, 18.496], [7.139, 10.338, 16.998], [6.959, 3.561, 19.787], [2.818, 7.292, 23.648], [3.145, 2.047, 21.834], [9.651, 7.23, 20.05], [8.395, 9.046, 21.835], [5.3, 8.948, 19.368], [2.819, 3.794, 23.649], [5.442, 4.884, 15.342], [9.509, 0.296, 22.122], [8.456, 8.62, 17.367], [5.361, 2.294, 19.26], [7.003, 1.805, 17.981], [4.258, 0.296, 22.122], [5.626, 0.299, 23.596], [0.424, 5.55, 21.641], [8.395, 2.046, 21.833], [5.626, 7.298, 23.598], [1.778, 8.903, 19.744], [0.423, 9.048, 21.639], [0.286, 6.565, 17.142], [1.671, 4.306, 18.288], [6.924, 5.544, 23.225], [5.674, 9.048, 21.64], [1.99, 0.228, 20.29], [9.446, 7.826, 14.634], [8.069, 3.794, 23.647], [8.561, 2.248, 19.336], [5.658, 8.679, 17.32], [0.168, 0.183, 17.069], [3.513, 2.936, 14.749], [2.201, 3.115, 16.473], [3.015, 0.699, 13.613], [1.076, 0.452, 14.143], [1.845, 5.836, 14.369], [1.89, 7.191, 15.888], [7.032, 10.065, 19.025], [4.306, 2.672, 17.545], [1.711, 2.237, 19.634], [8.961, 4.929, 15.432], [9.139, 2.723, 15.825], [3.853, 7.911, 15.467], [7.3, 3.01, 14.883], [7.032, 6.778, 15.48], [4.711, 0.464, 19.867], [5.436, 2.747, 15.773], [3.663, 10.06, 16.37], [9.846, 2.289, 17.836]]}, "structure_after_r2SCAN": {"cell_angstrom": [10.5, 10.5, 29.0], "elements": "O Si Si O O Si Si O O Si O O Si O O O O O Si O O O O O O O O O Si O O Si O O O Si Si O O O Si O O O Si O O Si O O Si Si Si O Si O O O O Si O O Si Si Si O Si Si O O O O O O Hf O Hf Hf O O O O Hf Hf O Hf O O O O O O Hf Hf O O Hf Hf O O Hf O O Hf Hf O O O O Hf Hf O O Hf O O Hf O O O O O Hf O O Hf O Hf O Hf O O O O Hf O O O Hf O O O O Hf O In O In O In O In O O La O In O O O O In La O", "tags": "01110100000101101000111101010101000000001111011110100011100101011101100111221122212122111222121122112212222111121121112212121211122222121122112111111111111111111111", "positions_angstrom": [[0.079, 10.281, 7.704], [3.475, 2.5, 12.978], [7.01, 5.745, 10.724], [0.988, 3.676, 9.861], [1.404, 2.57, 7.5], [6.897, 3.314, 9.121], [5.028, 10.358, 7.068], [2.867, 2.865, 5.39], [10.083, 4.404, 7.723], [9.795, 4.608, 6.112], [2.537, 8.238, 8.472], [8.374, 3.108, 9.752], [1.362, 2.436, 5.878], [8.961, 8.211, 11.805], [5.061, 0.27, 11.19], [9.0, 10.304, 5.545], [7.785, 5.126, 11.976], [5.268, 10.115, 8.647], [1.043, 3.939, 8.3], [8.203, 4.44, 5.761], [8.792, 9.098, 9.122], [2.276, 2.992, 11.982], [10.044, 2.754, 11.823], [0.658, 8.825, 10.303], [4.459, 1.349, 6.764], [0.602, 2.848, 14.46], [0.972, 0.906, 5.488], [4.288, 8.277, 10.42], [0.024, 10.211, 6.066], [0.778, 5.15, 12.042], [4.045, 9.175, 6.535], [5.879, 1.662, 11.306], [6.815, 3.069, 7.544], [0.403, 8.743, 5.545], [2.076, 5.134, 7.905], [9.358, 0.05, 8.756], [3.682, 5.298, 8.127], [0.218, 3.483, 5.351], [10.279, 6.094, 5.662], [7.656, 1.917, 5.425], [4.198, 6.712, 10.894], [1.042, 7.733, 12.696], [5.681, 6.371, 11.449], [10.358, 10.234, 12.58], [0.621, 7.326, 6.285], [7.892, 6.827, 9.918], [4.979, 2.565, 12.324], [5.309, 9.522, 10.181], [6.774, 9.064, 10.633], [2.228, 7.192, 6.074], [10.174, 8.657, 12.798], [4.264, 2.882, 6.236], [7.805, 0.562, 6.29], [8.265, 0.832, 7.835], [8.867, 2.078, 10.9], [5.851, 2.306, 9.82], [6.478, 4.808, 9.515], [6.435, 10.212, 6.286], [4.238, 3.925, 7.493], [1.697, 6.261, 12.805], [4.31, 6.599, 7.373], [3.85, 5.65, 9.699], [3.308, 7.849, 7.083], [0.886, 3.654, 11.47], [1.022, 8.284, 8.945], [9.634, 0.908, 10.07], [7.058, 3.302, 5.973], [8.184, 8.329, 10.406], [3.134, 6.411, 12.056], [5.545, 3.432, 5.356], [0.199, 7.421, 7.87], [7.497, 1.591, 11.686], [7.225, 8.294, 19.163], [3.46, 6.788, 16.596], [4.536, 4.456, 21.506], [0.654, 4.459, 22.98], [8.864, 9.574, 18.783], [3.635, 6.258, 18.459], [5.952, 6.211, 21.023], [3.422, 6.206, 21.218], [3.096, 0.955, 23.028], [2.003, 7.364, 18.986], [7.2, 2.705, 22.606], [0.289, 6.286, 18.529], [8.673, 6.206, 21.218], [7.201, 9.704, 22.606], [5.717, 6.352, 17.63], [4.333, 4.434, 19.387], [1.436, 10.029, 15.293], [8.345, 7.954, 23.03], [5.905, 4.459, 22.978], [5.949, 2.709, 21.021], [7.336, 5.547, 13.904], [1.951, 9.704, 22.608], [2.133, 2.011, 16.668], [10.04, 4.483, 19.39], [1.951, 6.205, 22.609], [4.537, 7.956, 21.507], [9.036, 1.095, 15.506], [4.559, 7.865, 19.446], [1.95, 2.705, 22.606], [0.655, 0.959, 22.98], [5.851, 1.23, 15.29], [9.788, 4.456, 21.506], [9.787, 7.958, 21.506], [0.654, 7.96, 22.982], [0.7, 2.71, 21.023], [8.715, 6.307, 17.763], [9.422, 1.085, 19.37], [9.017, 7.397, 15.903], [7.128, 6.307, 18.993], [3.423, 9.705, 21.218], [0.362, 9.882, 18.003], [5.267, 7.359, 15.757], [8.346, 0.955, 23.029], [3.49, 9.712, 17.912], [7.313, 10.947, 16.375], [7.252, 4.216, 19.194], [3.095, 7.953, 23.031], [3.422, 2.708, 21.217], [9.905, 7.934, 19.458], [8.672, 9.706, 21.218], [5.467, 9.59, 18.744], [3.097, 4.455, 23.032], [5.506, 5.488, 14.8], [9.786, 0.957, 21.505], [8.574, 9.217, 16.803], [5.694, 2.885, 18.716], [7.31, 2.424, 17.393], [4.536, 0.957, 21.505], [5.904, 0.96, 22.979], [0.702, 6.21, 21.024], [8.673, 2.707, 21.216], [5.904, 7.959, 22.982], [1.929, 9.53, 19.142], [0.701, 9.709, 21.022], [0.414, 7.16, 16.665], [1.89, 5.0, 17.715], [7.201, 6.205, 22.608], [5.951, 9.709, 21.023], [2.131, 0.872, 19.635], [9.765, 8.288, 14.316], [8.347, 4.455, 23.031], [8.856, 2.935, 18.732], [5.793, 9.298, 16.674], [0.35, 0.884, 16.606], [3.584, 3.409, 14.325], [1.996, 3.983, 15.677], [3.05, 1.011, 13.42], [0.988, 0.898, 13.682], [1.841, 5.878, 14.387], [1.946, 7.836, 15.411], [7.171, 10.701, 18.391], [4.572, 3.182, 17.138], [2.174, 2.871, 18.934], [9.025, 5.456, 14.984], [9.191, 3.264, 15.239], [3.892, 8.475, 14.782], [7.332, 3.577, 14.406], [7.18, 7.375, 14.903], [4.894, 1.094, 19.318], [5.494, 3.362, 15.317], [3.789, 10.692, 15.738], [10.077, 2.969, 17.177]]}, "run_times": ["melt and quench of 2 cells with the learned potential PET-MAD, 64 runs (164 atoms): 2,007 to 5,425 s each on 4 vCPUs (AMD EPYC, Intel Xeon).", "r²SCAN relaxation, 127 runs (164 atoms): 134 to 1,088 s each on 16 vCPUs (AMD EPYC, Intel Xeon).", "HSE06 single point, 4 runs (164 atoms): 428 to 749 s each on 16 vCPUs (AMD EPYC)."]}